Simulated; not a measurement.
{"formula": "TeSO5", "space_group": "P-1", "property": "orbital make-up of the electronic states", "method": {"name": "r²SCAN+rVV10, with Löwdin's projections of the states", "program": "our DFT code", "known_error": "In our tests on 61 crystals, our DFT code and VASP agreed within 0.05 eV on a centre and 1 point on a share nine times in ten, but another choice of orbitals often changes a share by 10 to 60% of itself, and typically moves a centre by 0.1 eV, or by 0.3 for an early metal's d and 0.7 for a metal's p."}, "notes": ["Our DFT code projects the states on free atoms' orbitals, made orthogonal by Löwdin's method, and our own script averages over energy, so counts and shares are approximate.", "A shell's centre is the mean energy of the middle 80% of its filled states, over all its element's atoms, and its marks are the means around their 10% and 90% points. Its count includes its share of the bonds, so a formally empty shell has one too.", "What a shell has below the lowest energy that is counted, as in the 2s bands of N, O and F, is left out, so its count can be short.", "Energies are from the valence-band top, and states are counted down to −12 eV, or −17 for Te 5s. A shell may have gaps between its marks, so its centre is a mean and needn't be a level. Weight in a distant band can pull a mark far out, and the centre too.", "The shares of the highest filled and the lowest empty state are means over any states that are degenerate with them. Those within 0.3 eV can differ, since a flatter band nearby can outweigh that state.", "The rest of the states lies in shells that aren't named, such as most elements' outer s, or in no orbital, as between the atoms.", "These states are calculated without spin–orbit coupling, which would split Te 5p.", "The remaining notes are on the crystal's structure and ground state.", "The gap in r²SCAN+rVV10 is typically 20 to 30% too narrow, by our tests.", "With spin–orbit coupling a gap in r²SCAN+rVV10 is usually too narrow, so it needn't be nearer the real one than the gap without."], "caution": "The crystal's structure or ground state is in some doubt; see the notes after the results.", "values": {"filled_shells": {"Te 5s": {"electrons_per_atom": 1.5, "centre_eV": -8.29, "lower_mark_eV": -12.6, "upper_mark_eV": -1.0}, "Te 5p": {"electrons_per_atom": 1.8, "centre_eV": -5.22, "lower_mark_eV": -8.8, "upper_mark_eV": -1.3}, "S 3p": {"electrons_per_atom": 1.2, "centre_eV": -6.04, "lower_mark_eV": -7.7, "upper_mark_eV": -3.2}, "O 2p": {"electrons_per_atom": 4.8, "centre_eV": -2.94, "lower_mark_eV": -7.1, "upper_mark_eV": -0.5}}, "shares_within_0.3_eV_of_the_valence_band_top_percent": {"O 2p": 90, "Te 5s": 4, "Te 5p": 4, "the rest": 2}, "shares_within_0.3_eV_of_the_conduction_band_bottom_percent": {"Te 5p": 67, "O 2p": 14, "S 3p": 1, "Te 5s": 1, "the rest": 17}, "shares_of_the_highest_filled_state_percent": {"O 2p": 86, "Te 5s": 6, "Te 5p": 6, "the rest": 2}, "shares_of_the_lowest_empty_state_percent": {"Te 5p": 68, "O 2p": 14, "S 3p": 1, "the rest": 17}}, "structure": {"cell": {"a": 8.175, "b": 8.328, "c": 11.792, "alpha": 82.29, "beta": 71.02, "gamma": 81.25}, "sites": [["Te", "2i", 0.0517, 0.2233, 0.2242], ["Te", "2i", 0.0714, 0.8195, 0.1577], ["Te", "2i", 0.4039, 0.2533, 0.3458], ["Te", "2i", 0.432, 0.6904, 0.2626], ["S", "2i", 0.1869, 0.3448, 0.601], ["S", "2i", 0.2234, 0.8304, 0.5237], ["S", "2i", 0.2468, 0.388, 0.9565], ["S", "2i", 0.3086, 0.8962, 0.8799], ["O", "2i", 0.0293, 0.8615, 0.5887], ["O", "2i", 0.0819, 0.4855, 0.6545], ["O", "2i", 0.1108, 0.1891, 0.6717], ["O", "2i", 0.1245, 0.9221, 0.8781], ["O", "2i", 0.1404, -0.0041, 0.2154], ["O", "2i", 0.1725, 0.3393, 0.4757], ["O", "2i", 0.1711, 0.5264, 0.0252], ["O", "2i", 0.1991, 0.2313, 0.0376], ["O", "2i", 0.2009, 0.3832, 0.8478], ["O", "2i", 0.2284, 0.6719, 0.2202], ["O", "2i", 0.2584, 0.2749, 0.2438], ["O", "2i", 0.2416, 0.7012, 0.4412], ["O", "2i", 0.2906, 0.9751, 0.4521], ["O", "2i", 0.3039, 0.878, 0.0086], ["O", "2i", 0.3024, 0.7689, 0.6184], ["O", "2i", 0.3727, 0.3242, 0.5869], ["O", "2i", 0.3914, 0.7377, 0.8286], ["O", "2i", 0.4084, 0.0259, 0.8118], ["O", "2i", 0.446, 0.3749, 0.9169], ["O", "2i", 0.4546, 0.4713, 0.3197]], "relaxed_in": "r²SCAN+rVV10", "starting_structure": "a calculated one from the Materials Project"}, "ground_state": {"method": "r²SCAN+rVV10", "program": "our DFT code", "energy_above_hull_meV_per_atom": 0, "magnetic_order": "none"}, "notes_on_the_results": {"notes": ["The remaining notes are on the crystal's structure and ground state.", "The ground state's band edges weren't searched for again with spin–orbit coupling, so its gap with that may be too wide."]}, "run_times": {"this_property": ["Our DFT code, r²SCAN+rVV10 single point with density of states (56 atoms, 36 k-points, 280-point k-mesh for the density of states): 5.0 min on 16 vCPUs (AMD EPYC)."]}}